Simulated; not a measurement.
{"formula": "NbNiGa", "space_group": "P6_3/mmc", "property": "plasma frequency and Fermi velocity", "method": {"name": "r²SCAN", "program": "The DFT code and BoltzTraP2 26.3.1", "known_error": "In our tests on 28 metals, its plasma frequencies missed the measured ones by 13% in the median and were mostly too high, most of all in the magnets Fe and FeSn, at 1.7 and 2.6 times the measured."}, "caution": "Some of these results are doubtful; see the notes after them.", "values": {"plasma_frequency_eV": null, "rms_fermi_velocity_1e5_m_per_s": null, "resistivity_times_mean_free_path_1e-16_ohm_m2": null}, "structure": {"cell": {"a": 4.204, "c": 5.555}, "sites": [["Nb", "2a", 0, 0, 0], ["Ni", "2c", "1/3", "2/3", 0.25], ["Ga", "2d", "1/3", "2/3", 0.75]], "relaxed_in": "r²SCAN", "starting_structure": "a calculated one from the Alexandria database"}, "ground_state": {"method": "r²SCAN", "program": "dft", "energy_above_hull_meV_per_atom": 75, "magnetic_order": "none"}, "notes_on_the_results": {"notes": ["The sums over the Fermi surface are at 300 K, without spin–orbit coupling. The plasma frequency is Drude's, unscreened. All electrons are taken to have one mean free path λ, which isn't calculated. Correlations that make electrons heavier are left out. The figures below failed a check, so they are only a guide, and aren't given as values.", "The plasma frequency is 2.94 eV in the ab plane and 6.46 along c, with a root mean square of 4.43. The root-mean-square velocity is 3.71 × 10⁵ m/s. On their own k-mesh, these sums have 0.77 states per eV and atom at the Fermi level.", "The resistivity times λ is 21.5 × 10⁻¹⁶ Ω m² in the ab plane and 4.68 along c, with a harmonic mean of 9.79.", "These figures fail our check of the slopes at some points, where the interpolated ones are about 7% too shallow.", "The remaining notes are on the crystal's structure and ground state.", "The crystal lies 75 meV per atom above another structure of this formula, one from Alexandria in space group F-43m."]}, "run_times": {"this_property": ["r²SCAN single point with band energies, 7 runs (6 atoms, 700 k-points): from 9 s (bands at 210 k-points) to 39 s (bands at 320 k-points) on 4 vCPUs (Intel Xeon), summing to 2.7 min.", "r²SCAN single point with band energies, 9 runs (6 atoms, 700 k-points): from 6 s (bands at 468 k-points) to 22 s (bands at 1,637 k-points) on 16 vCPUs (Intel Xeon), summing to 2.4 min.", "BoltzTraP2, band interpolation and Boltzmann transport, 5 runs (6 atoms): from 5 s (6 bands, 80 irreducible k-points) to 92 s (9 bands, 2,992 irreducible k-points) on 4 vCPUs (AMD EPYC), summing to 2.1 min.", "BoltzTraP2, band interpolation and Boltzmann transport (6 atoms, 9 bands, 8,184 irreducible k-points): 6.6 min on 32 vCPUs (Intel Xeon).", "Together these used 4.5 vCPU-hours."]}}